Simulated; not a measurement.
{"formula": "CuNi2Mn3(PO4)6", "space_group": "P1", "property": "magnetic ground state among collinear orders", "method": {"name": "r²SCAN+U (U = 2.4 eV on Ni and 1.7 eV on Mn)", "program": "dft", "known_error": "On oxides and halides with a U in our tests, it told rightly whether a magnet has a net moment or is an antiferromagnet in 158 of 184, missed measured ordered moments by 0.3 μB on average, and gave an order to 10 of 11 that really have none. Its competing phases and elements may have used any of our builds. Put on one zero, their energies agreed within 0.13 meV per atom in nine of ten, but about one magnetic run in fifty ended in another state."}, "notes": ["The moments are spins alone, and a site's is that within a sphere whose radius is about 0.4 of its atom's shortest bond.", "A label such as Ni1 counts that element's sites, in the structure's order.", "The polarisation is averaged over about 0.1 eV.", "r²SCAN binds monovalent Cu in oxides too weakly against divalent Cu and the metal, by about 0.1 eV for each Cu atom in our test against measurement. So it makes Cu₂O unstable against CuO and Cu, though the real one is stable.", "With a U, an order of the d orbitals can distort a crystal far more than it really does."], "caution": "Some of these results are doubtful; see the notes after them.", "structure": {"cell": {"a": 8.244, "b": 8.302, "c": 8.367, "alpha": 60.47, "beta": 61.11, "gamma": 61.23}, "sites": [["Cu", "1a", 0, 0, 0], ["Ni", "1a", 0.1399, 0.1408, 0.141], ["Ni", "1a", 0.6408, 0.6415, 0.6394], ["Mn", "1a", 0.2801, 0.2836, 0.2819], ["Mn", "1a", 0.4971, 0.5006, 0.5002], ["Mn", "1a", 0.7774, 0.7849, 0.7852], ["P", "1a", 0.0991, 0.6797, 0.3881], ["P", "1a", 0.1837, 0.6008, 0.8908], ["P", "1a", 0.3881, 0.1023, 0.6806], ["P", "1a", 0.5949, 0.8938, 0.188], ["P", "1a", 0.6805, 0.3926, 0.1043], ["P", "1a", 0.8901, 0.1848, 0.6012], ["O", "1a", 0.0214, 0.6335, 0.8312], ["O", "1a", 0.0541, 0.2014, 0.3988], ["O", "1a", 0.1008, 0.8785, 0.2238], ["O", "1a", 0.1424, 0.5219, 0.3164], ["O", "1a", 0.1635, 0.7603, 0.9424], ["O", "1a", 0.1976, 0.3975, 0.0586], ["O", "1a", 0.2252, 0.0994, 0.8772], ["O", "1a", 0.254, 0.6313, 0.4702], ["O", "1a", 0.3204, 0.1437, 0.5203], ["O", "1a", 0.3885, 0.5708, 0.7293], ["O", "1a", 0.3915, 0.0595, 0.2066], ["O", "1a", 0.4689, 0.2568, 0.6345], ["O", "1a", 0.52, 0.3254, 0.1397], ["O", "1a", 0.5479, 0.9, 0.6967], ["O", "1a", 0.5692, 0.7294, 0.3932], ["O", "1a", 0.6188, 0.8365, 0.0323], ["O", "1a", 0.6339, 0.4674, 0.2604], ["O", "1a", 0.6959, 0.556, 0.9016], ["O", "1a", 0.727, 0.389, 0.573], ["O", "1a", 0.7571, 0.949, 0.162], ["O", "1a", 0.8301, 0.0215, 0.6355], ["O", "1a", 0.8786, 0.2298, 0.0983], ["O", "1a", 0.8971, 0.6945, 0.5422], ["O", "1a", 0.9452, 0.1617, 0.7595]], "relaxed_in": "r²SCAN+U (U = 2.4 eV on Ni and 1.7 eV on Mn)", "starting_structure": "a calculated one from the Materials Project"}, "values": {"magnetic_order": "ferrimagnetic", "kind_of_order_is_decided_in_this_method": false, "net_moment_μB_per_formula_unit": 12.0, "magnetisation_T": 0.34, "site_moments_μB": {"Cu": -1.08, "Ni1": 1.75, "Ni2": 1.75, "Mn1": 2.59, "Mn2": 2.54, "Mn3": 3.2, "O4": 0.03, "O7": -0.08, "O22": -0.06, "O3": -0.08, "O5": -0.08, "O24": -0.08, "O20": -0.08, "O23": 0.03}, "spin_polarisation_at_fermi_level_percent": 100, "whole_band_gap_of_the_insulating_spin_eV": 2.78, "list_of_orders": [{"order": "spins opposed in all of the Cu–Ni1 pairs at 2.83 Å, none of the Mn2–Ni2 pairs at 2.85 Å, none of the Mn1–Ni1 pairs at 2.86 Å, all of the Mn3–Ni2 pairs at 2.86 Å and all of the Cu–Mn3 pairs at 4.39 Å", "energy_meV_per_magnetic_atom": -6.0}, {"order": "spins opposed in all of the Cu–Ni1 pairs at 2.83 Å, all of the Mn2–Ni2 pairs at 2.85 Å, none of the Mn1–Ni1 pairs at 2.86 Å, none of the Mn3–Ni2 pairs at 2.86 Å and all of the Cu–Mn3 pairs at 4.39 Å", "energy_meV_per_magnetic_atom": -5.3}, {"order": "spins opposed in all of the Cu–Ni1 pairs at 2.83 Å, all of the Mn2–Ni2 pairs at 2.85 Å, none of the Mn1–Ni1 pairs at 2.86 Å, none of the Mn3–Ni2 pairs at 2.86 Å and none of the Cu–Mn3 pairs at 4.39 Å", "energy_meV_per_magnetic_atom": -5.0}, {"order": "the ground state's order (spins opposed in all of the Cu–Ni1 pairs at 2.83 Å, none of the Mn2–Ni2 pairs at 2.85 Å, none of the Mn1–Ni1 pairs at 2.86 Å, none of the Mn3–Ni2 pairs at 2.86 Å and all of the Cu–Mn3 pairs at 4.39 Å)", "energy_meV_per_magnetic_atom": -4.9}, {"order": "parallel spins", "energy_meV_per_magnetic_atom": 0}, {"order": "Cu and Ni opposed to Mn (spins opposed in none of the Cu–Ni1 pairs at 2.83 Å, all of the Mn2–Ni2 pairs at 2.85 Å, all of the Mn1–Ni1 pairs at 2.86 Å, all of the Mn3–Ni2 pairs at 2.86 Å and all of the Cu–Mn3 pairs at 4.39 Å)", "energy_meV_per_magnetic_atom": 0.0}, {"order": "Cu and Mn opposed to Ni (spins opposed in all of the Cu–Ni1 pairs at 2.83 Å, all of the Mn2–Ni2 pairs at 2.85 Å, all of the Mn1–Ni1 pairs at 2.86 Å, all of the Mn3–Ni2 pairs at 2.86 Å and none of the Cu–Mn3 pairs at 4.39 Å)", "energy_meV_per_magnetic_atom": 1.6}]}, "ground_state": {"method": "r²SCAN+U", "program": "dft", "energy_above_hull_meV_per_atom": 54}, "notes_on_the_results": {"notes": ["By their coarse meshes of k-points, the list's energies can be several meV off.", "The crystal's relaxation began in space group R3 with 36 atoms in the primitive cell, and didn't keep that symmetry.", "The magnetic order is undecided, since the lowest states are too close to rank with confidence. One of them has a net moment of 2.0 μB per formula unit, and the values are for another. Spins are opposed in all of the Cu–Ni1 pairs at 2.84 Å and in none of the Mn1–Ni1 pairs at 2.85 Å.", "No state is clearly lower than this one, of those found from 54 collinear starts. The list's distances and energies, per Cu or Ni or Mn atom, are from rougher runs with fewer k-points, on the structure relaxed from parallel spins. With the two compared states relaxed and with the full k-points, this state lies 5.5 meV per Cu or Ni or Mn atom below parallel spins. The order that is lowest in the list has no final run to set against this one, so the pattern of the opposed spins is in doubt. The list leaves out further states, from −4.7 up.", "The electrons with a U may settle in several states, and this is the lowest that a search found in this cell. The orbitals with a U have less symmetry than the starting structure, and the atoms were free to follow.", "The ground state's Fermi level lies about 0.3 eV above a gap of about 0.7 eV, with 1 electron between them for every 36 atoms. It is a half-metal, with its gap in the minority spin.", "The crystal comes out as a metal with its U, which suits insulators: a U favours moments, and an order of charges or orbitals that would open a gap can be missed."]}}